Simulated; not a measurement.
{"formula": "Mg3Pd2Pt", "space_group": "P-3m1", "property": "Bader charges", "method": {"name": "r²SCAN, with Bader's analysis of the density", "program": "our DFT code", "known_error": "In our tests on over 100 crystals, our DFT code's and VASP's mean charges of an element differed by 0.01 e in the median, and by about 0.3 e at most, in perchlorates, where our DFT code's match a calculation with all the electrons."}, "notes": ["Sites are numbered by element in the order of the structure's list, and are given only where an element's atoms differ by 0.05 e or more.", "A Bader charge is not an oxidation state: in a salt it's usually smaller, and in an alloy it also counts how the atoms share the space.", "Our own script averages the atoms' charges, and gives any maximum of the density on a bond between two like atoms of a non-metal or metalloid to those atoms.", "Electrons between the atoms, as in an electride, count as an atom's unless the density has a maximum there.", "The values leave out spin–orbit coupling."], "values": {"mean_charges_e": {"Mg": 1.6, "Pd": -1.37, "Pt": -2.06}, "charges_of_unlike_sites_e": {"Pd1": -1.2, "Pd2": -1.54, "Pd3": -1.37}, "mean_basin_volumes_Å3": {"Mg": 5.3, "Pd": 24.3, "Pt": 28.8}}, "structure": {"cell": {"a": 4.451, "c": 10.896}, "sites": [["Mg", "2c", 0, 0, 0.2487], ["Mg", "2d", "1/3", "2/3", 0.0832], ["Mg", "2d", "1/3", "2/3", 0.5844], ["Pd", "1a", 0, 0, 0], ["Pd", "1b", 0, 0, 0.5], ["Pd", "2d", "1/3", "2/3", 0.3341], ["Pt", "2d", "1/3", "2/3", 0.833]], "relaxed_in": "r²SCAN", "starting_structure": "a calculated one from the Alexandria database"}, "ground_state": {"method": "r²SCAN", "program": "our DFT code", "energy_above_hull_meV_per_atom": 3, "magnetic_order": "none"}, "run_times": {"this_property": ["Our DFT code, r²SCAN single point with Bader charges (12 atoms, 605 k-points): 32 s on 4 vCPUs (AMD EPYC)."]}}